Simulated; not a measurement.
{"formula": "HgCd3Se4", "space_group": "P-43m", "property": "Bader charges", "method": {"name": "r²SCAN+rVV10, with Bader's analysis of the density", "program": "our DFT code", "known_error": "In our tests on over 100 crystals, our DFT code's and VASP's mean charges of an element differed by 0.01 e in the median, and by about 0.3 e at most, in perchlorates, where our DFT code's match a calculation with all the electrons."}, "notes": ["A Bader charge is not an oxidation state: in a salt it's usually smaller, and in an alloy it also counts how the atoms share the space.", "Our own script averages the atoms' charges, and gives any maximum of the density on a bond between two like atoms of a non-metal or metalloid to those atoms.", "The values leave out spin–orbit coupling.", "The remaining notes are on the crystal's structure and ground state.", "Without spin–orbit coupling, a narrow gap in r²SCAN+rVV10 of a compound of Sb, Te, Hg or Tl can be too wide as well as too narrow.", "With spin–orbit coupling a gap in r²SCAN+rVV10 is usually too narrow, so it needn't be nearer the real one than the gap without."], "structure": {"cell": {"a": 6.113}, "sites": [["Hg", "1a", 0, 0, 0], ["Cd", "3c", 0, 0.5, 0.5], ["Se", "4e", 0.2516, 0.2516, 0.2516]], "relaxed_in": "r²SCAN+rVV10", "starting_structure": "a calculated one from the Alexandria database"}, "values": {"mean_charges_e": {"Hg": 0.44, "Cd": 0.81, "Se": -0.72}, "mean_basin_volumes_Å3": {"Hg": 27.2, "Cd": 22.2, "Se": 33.6}}, "ground_state": {"method": "r²SCAN+rVV10", "program": "our DFT code", "energy_above_hull_meV_per_atom": 9, "magnetic_order": "none"}, "run_times": {"this_property": ["Our DFT code, r²SCAN+rVV10 single point with Bader charges (8 atoms, 256 k-points): 19 s on 4 vCPUs (Intel Xeon)."]}}